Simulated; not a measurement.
{"property": "binding of a point defect to a dislocation", "host": "GaAs", "host_structure": "zinc-blende", "dislocation": "perfect 60° dislocation", "burgers_vector": "1/2⟨110⟩, 4.01 Å long", "line": "⟨110⟩", "glide_plane": "{111}", "core": "Ga core", "form": "glide set, with a 5/7 ring and a single period (rings as seen along the line)", "defect": "P in place of As", "series": ["Substitutes for As, and its vacancy, at the perfect 60° dislocation (Ga core) in GaAs, by defect", "P in place of As at the dislocations of GaAs, by dislocation"], "definition": "The defect's energy in the perfect crystal less that at its best place found at the core, each over the same cell without it, so that a positive value means attraction. The defect is defined by the atoms added and removed, and may take any shape. The main value has the Fermi level at the middle of each method's own gap, and on each side the charge that HSE06 makes stable there, among those found. The cores' own bands keep their filling.", "cell": "A periodic cell of 576 atoms, 16.0 Å long along the line, has two straight dislocations of opposite sign. Each lies 20 Å from the nearest other, and the cell was strained to cancel its mean stress, except along the line. They were begun undissociated, and the cell is too small for widely split partials. The two cores are chemically unlike, and can carry opposite charges, which shifts each one's electrostatic potential. One dislocation takes the defect.", "method": "Plane-wave PAW DFT in our DFT code, at 0 K, with no vibrations or spin–orbit coupling. Every run has a cutoff of 330 eV (the middle of its fade, and below the program's default for many elements), with our DFT code's larger frozen core for As, and Gaussian smearing of 0.01 eV. r²SCAN relaxed the structures, at its own lattice. The values in HSE06 and a dielectric-dependent r²SCAN hybrid (8.6% exact exchange, which is 1/ε∞ in r²SCAN) are single points on those. Each supercell's energy follows our DFT code's search for lower electronic states, magnetic ones included. The reference is a perfect supercell of 576 atoms with the same length along the line. Forces are under 0.02 eV/Å, at the k-point (¼, ¼, ¼). Charged cells have Kumagai and Oba's correction, with r²SCAN's static permittivity (a mean of 13.7), and the two cells are aligned by the potential at the atoms farthest from the cores. A charge counts only where our own test finds its carriers bound to the defect, and not spread through the cell or along a core. A carrier that only a hybrid's own relaxation would trap is missed.", "search": "At the core the learned potential PET-MAD made 57 relaxations, from unlike sites and from random leaps. At each charge of the main search another learned potential relaxed 36 starts. DFT relaxed 25 structures: the lowest of those and some sites picked for their strain or bonding, and at other charges its own lowest and some with a bond opened. The perfect crystal was searched likewise, with 3 in DFT.", "known_errors": "This kind of calculation missed its small check against measurements. In Si, r²SCAN binds neutral O 44% and neutral B 90% more strongly than measured, and neutral Au 53% more weakly, though measurements average over sites. A weaker check of sites, mostly against images of nitride alloys, passed with 9 of 10: in eight cases in GaN, AlN and diamond (four from one experiment) r²SCAN puts the solute on the observed side of the core, as its size alone would, and in GaN it picks the dislocation that gathers more Al, but not the one that gathers more Mg. Binding energies in other hosts, and the charge levels, are unchecked. In 15 repeats, a cell with 1.8 times the atoms changed r²SCAN's binding by 0.025 eV (3%) on average, and by up to 0.08 eV (20%) for a charged dopant in GaAs. In 5, a longer line changed it by 0.016 eV (1%) on average. In 29 random cases, two searches from different seeds, one twice as wide and neither with exchanges of atoms, gave main values within 0.05 eV in 25. For a vacancy and an interstitial in SiC they differed by 0.6 and 0.7 eV (19 and 66%). In 6 cases the energy at some charge differed by over 0.1 eV, so the other charges and the levels are less sure. On 67 bindings in 14 semiconductors, r²SCAN in VASP differed by 0.024 eV (2%) on average, and at most by 0.18 eV (43%), for Cu in InP. That leaves out five in which VASP ended in another spin state, and those in which it gave no value. In 58 tests of r²SCAN, PBEsol and RPBE on small cells, these settings gave forces within 0.5% of those at 600 eV with the default cores.", "charge": {"at_the_core": 0, "in_the_perfect_crystal": 0}, "binding_energy_eV": {"r²SCAN": 0.13, "HSE06": 0.13, "dielectric-dependent r²SCAN hybrid": 0.14}, "agreement": "All find attraction. They span 0.01 eV, or 8% of their mean size.", "by_charge": {"+2": {"r²SCAN at the core": "leaves holes in a band", "r²SCAN in the perfect crystal": "leaves holes in a band"}, "0": {"r²SCAN at the core": "4 Ga at 2.33–2.38 Å, 0.0 μB", "r²SCAN in the perfect crystal": "4 Ga at 2.39 Å, 0.0 μB", "binding_eV": {"r²SCAN": 0.13, "HSE06": 0.13}}, "−1": {"r²SCAN at the core": "4 Ga at 2.33–2.34 Å, 1.0 μB, but not stable while the clean core is neutral, so the core itself may hold these carriers", "r²SCAN in the perfect crystal": "not calculated"}, "−2": {"r²SCAN at the core": "4 Ga at 2.32–2.34 Å, 0.0 μB, but not stable while the clean core is neutral, so the core itself may hold these carriers", "r²SCAN in the perfect crystal": "leaves electrons in a band"}}, "charge_levels": {"about": "Transitions between the charges that count, in eV above the perfect crystal's valence edge, so with no shallow, hydrogen-like ones. HSE06 has only the charges that r²SCAN makes stable, or nearly so, in or near its gap, at the core or in the crystal. The core's are given only within the window in which the clean core stays neutral, as judged by the clean array's bands and by opening or forming a bond to trap two carriers, with like trials of one.", "r²SCAN": {"crystal's_gap": 0.96, "in_the_perfect_crystal": "none found", "window": [0.16, 0.72], "at_the_core": "none found", "binding_eV_with_the_Fermi_level_at_the_window's_ends": [0.13, 0.13]}, "HSE06": {"crystal's_gap": 1.36, "in_the_perfect_crystal": "none found", "window": [0.17, 1.08], "at_the_core": "none found", "binding_eV_with_the_Fermi_level_at_the_window's_ends": [0.13, 0.13]}}, "by_place": {"about": "r²SCAN's binding at each unlike place that it relaxed, with the charge 0 there and in the perfect crystal.", "columns": ["x from the core's middle (Å)", "y", "the clean site's volume (% over the crystal's)", "nearest atoms", "binding (eV)"], "rows": [[-0.5, 3.2, -5.9, "4 Ga at 2.33–2.38 Å", 0.13], [2.7, 3.2, -4.8, "4 Ga at 2.33–2.38 Å", 0.13], [-3.8, 3.0, -2.0, "4 Ga at 2.32–2.41 Å", 0.05], [-9.8, 9.5, 0.2, "4 Ga at 2.38–2.39 Å", -0.01, "between the dislocations"], [-2.2, -0.3, 2.1, "4 Ga at 2.31–2.48 Å", -0.04], [-0.1, -3.4, 15.2, "4 Ga at 2.40–2.59 Å", -0.27], [-0.6, 3.4, -5.9, "4 Ga at 2.31–2.35 Å", -0.88]]}, "structures_in_r²SCAN": {"about": "Of the main states. Atoms are given in Å from the guest, with z along the line, and at the core y normal to {111}. The crystal's nearest neighbours are 2.45 Å apart. A Löwdin charge depends on its basis, and suits only a comparison of the two places.", "clean_core": {"period_ang": 4.01, "in_8.02_ang_of_line": {"rings_of_3_4_5_or_7_atoms": {"5": 2, "7": 6}, "atoms_without_their_four_usual_neighbours": {"Ga bonded to 2 As and 1 Ga": 2, "Ga bonded to 3 As and 1 Ga": 2}}, "shortest_and_longest_bonds_ang": {"Ga–As": [2.38, 2.65], "Ga–Ga": [2.42, 2.42]}, "least_and_greatest_bond_angle_deg": [93, 143]}, "at_the_core": {"ang_from_the_core's_middle": 3.3, "side": "the extra half-plane's (compressed)", "clean_site's_Voronoi_volume_percent_over_the_crystal's": -5.9, "clean_site's_neighbours": {"Ga": 4}, "electron's_potential_energy_at_the_clean_site_over_the_far_atoms'_eV": 0.1, "nearest_atoms": "4 Ga at 2.33–2.38 Å", "ang_off_its_site": 0.05, "host_atoms_that_moved_over_0.3_bonds": 0, "Lowdin_charge_e": -0.09, "moment_added_to_the_cell_muB": 0.0, "atoms": ["P 0.00 0.00 0.00", "Ga 2.18 0.82 -0.15", "Ga 0.35 -2.16 0.85", "Ga -1.11 0.74 -1.94", "Ga -1.12 0.75 1.96", "As 3.26 -0.06 1.80", "As -3.29 -0.23 -1.75", "Ga 0.36 -2.25 -3.13", "As -1.62 -3.48 0.58", "As -1.18 3.15 -1.95", "As 2.22 3.21 -0.11", "As 3.24 -0.06 -2.18", "Ga 2.64 -2.40 1.60", "As -1.19 3.16 2.05", "As 0.00 -0.04 3.97", "As -3.29 -0.23 2.24", "As -0.01 -0.03 -4.01", "Ga -2.86 -2.65 -1.46", "Ga 2.66 -2.42 -2.39"]}, "in_the_perfect_crystal": {"nearest_atoms": "4 Ga at 2.39 Å", "ang_off_its_site": 0.0, "host_atoms_that_moved_over_0.3_bonds": 0, "Lowdin_charge_e": -0.07, "moment_added_to_the_cell_muB": 0.0, "relaxation_volume_from_the_cell's_pressure_ang3": -5.4, "atoms": ["P 0.00 0.00 0.00", "Ga 0.00 -2.39 0.00", "Ga 2.25 0.80 0.00", "Ga -1.12 0.79 -1.95", "Ga -1.13 0.80 1.95", "As -1.15 3.26 -1.99", "As -1.15 3.26 1.99", "As -3.45 0.00 -1.99", "As 1.15 -3.26 1.99", "As 2.30 3.26 0.00", "As 3.45 0.00 1.99", "As -3.45 0.00 1.99", "As 1.15 -3.26 -1.99", "As -2.30 -3.26 0.00", "As 3.45 0.00 -1.99", "As 0.00 0.00 3.99", "As 0.00 0.00 -3.99"]}}, "run_times": ["r²SCAN relaxation of the host alone in the dipole's cell, with a search for lower electronic states, in our DFT code (576 atoms): 45 s on one H200.", "a search of a defect's sites and shapes, with the learned potential PET-MAD, 2 runs (576 atoms): 249 to 253 s each on 16 vCPUs (AMD EPYC).", "r²SCAN relaxation of the defect in the dipole's cell, with a search for lower electronic states, in our DFT code, 25 runs (576 atoms): 48 to 102 s each on one H100.", "relaxations with a learned potential, and not DFT, 7 runs (576 atoms): 3 to 7 s each on one shared H100.", "r²SCAN relaxation of the host after the guest has left, in the dipole's cell, with a search for lower electronic states, in our DFT code, 2 runs (576 atoms): 54 to 60 s each on one H100.", "HSE06 single point of the defect in the dipole's cell, with a search for lower electronic states, in our DFT code, 4 runs (576 atoms): 100 to 115 s each on one H100.", "HSE06 single point of the host alone in the dipole's cell, with a search for lower electronic states, in our DFT code (576 atoms): 92 s on one H200.", "r²SCAN relaxation of carriers that the clean core traps, in the dipole's cell, with a search for lower electronic states, in our DFT code, 5 runs (576 atoms): 67 to 129 s each on one H100.", "r²SCAN relaxation of carriers that the clean core traps, in the dipole's cell, with a search for lower electronic states, in our DFT code (576 atoms): 73 s on one H200.", "dielectric-dependent r²SCAN hybrid single point of the defect in the dipole's cell, with a search for lower electronic states, in our DFT code (576 atoms): 130 s on one H100.", "dielectric-dependent r²SCAN hybrid single point of the host alone in the dipole's cell, with a search for lower electronic states, in our DFT code (576 atoms): 111 s on one H200.", "r²SCAN relaxation of the host alone in the perfect supercell, with a search for lower electronic states, in our DFT code (576 atoms): 41 s on one H100.", "r²SCAN relaxation of the defect in the perfect supercell, with a search for lower electronic states, in our DFT code, 3 runs (576 atoms): 44 to 58 s each on one H100.", "HSE06 single point of the defect in the perfect supercell, with a search for lower electronic states, in our DFT code (576 atoms): 99 s on one H100.", "HSE06 single point of the host alone in the perfect supercell, with a search for lower electronic states, in our DFT code (576 atoms): 87 s on one H200.", "dielectric-dependent r²SCAN hybrid single point of the defect in the perfect supercell, with a search for lower electronic states, in our DFT code (576 atoms): 128 s on one H100.", "dielectric-dependent r²SCAN hybrid single point of the host alone in the perfect supercell, with a search for lower electronic states, in our DFT code (576 atoms): 114 s on one H200."]}